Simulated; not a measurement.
{"material": "amorphous SiO₂/largely crystalline HfO₂ with an oxide layer of 75% Gd and 25% Sr", "family": "dipole layers between amorphous silica and largely crystalline hafnia", "design": {"dopant": "Sr", "codopant": "Gd", "share": 75}, "added_cations_1e14_per_cm2": {"Gd": 5.44, "Sr": 1.81}, "method": "Learned potentials made this structure. NEP89 quenched the two films, and PET-MAD relaxed them, and then, with every mass set to 25 u, melted the middle of the stack at 5000 K, held it at 3200 K for 4.5 ps, cooled it to 1400 K in 9 ps and then to 100 K, and relaxed it. r²SCAN in VASP at 420 eV (PAW, Γ point, dipole correction) then relaxed it for up to 12 steps, towards 0.12 eV/Å. Atoms tagged 0 stayed where the potentials put them, and those tagged 2 moved as one body. A threshold shift is the vacuum step of a blank, which is the same stack with a layer of HfO₂, less this stack's. The learned potential is poor for open 4f shells, so it melted Y in place of Gd, and only the DFT relaxation tells the two apart. There Gd is trivalent, with its 4f electrons held in the core, so their levels are left out of the gap. Our DFT code has no PAW file of Eu, Gd or Yb with 4f in the core, so VASP calculated these cells. The undoped ones are our DFT code's.", "check_against_measurements": "This method missed its check: for six elements, differences between mean shifts were 0.32 V off, where 0.25 was allowed and predicting no change gives 0.44. That supports a large change's direction, and not its size. The other quantities are unchecked. Measured with Gd alone, in other stacks: about −0.35 V from a cap of unknown dose, though +0.11 V without the gate's silicon overlayer (Caraveo-Frescas et al., Applied Physics Letters, 2012). Measured with Sr alone, in other stacks: the most negative of five caps of unknown dose (Kirsch et al., Applied Physics Letters, 2008), whose shifts were 0.25 to 0.6 V in size (Sivasubramani et al., VLSI Symposium 2007).", "limits": "There is no silicon channel, gate metal or fixed charge, and the layer was put at the interface by hand. The potentials have no explicit long-range electrostatics. PET-MAD's energies favour large dipoles more than r²SCAN's do, so it probably exaggerates differences between layers. The slab's free faces can set its gap. The melt's height is fixed by an assumed volume for each oxide, which the added thickness mostly repeats.", "note": "This is one small glass. Its step scatters from glass to glass by 0.6 to 1.2 V, depending on the layer, so only the mean of many is a prediction. A state's shares are of its weight inside VASP's PAW spheres, and another division would give other shares.", "zero_of_the_shifts": "The blank only adds HfO₂ to HfO₂, which should shift nothing, yet its vacuum step lies 0.26 ± 0.05 V from that of the stack with no layer, for an unknown cause. So the zero of these shifts is unsure by about that much, and those from the blank were mostly more negative than the measured ones.", "threshold_shift_of_all_cells_V": {"mean": -0.618, "standard_error": 0.074, "cells": 128, "mean_from_the_stack_with_no_layer": -0.353}, "r2SCAN": {"vacuum_step_hafnia_less_silica_eV": 0.037, "slab_gap_eV": 3.838, "highest_filled_state_shares": {"O": 0.91, "Si": 0.01, "Hf": 0.06, "Gd": 0.03, "Sr": 0.0}, "lowest_empty_state_shares": {"O": 0.5, "Si": 0.3, "Hf": 0.0, "Gd": 0.19, "Sr": 0.0}, "threshold_shift_V": -0.953, "largest_force_left_eV_per_angstrom": 0.121, "dopants": {"Gd": {"effective_coordination_number": 5.02, "oxygen_bond_angstrom": 2.283, "share_of_its_oxygens_on_Si": 0.46, "share_of_its_oxygens_on_Hf": 0.54}, "Sr": {"effective_coordination_number": 4.9, "oxygen_bond_angstrom": 2.507, "share_of_its_oxygens_on_Si": 0.44, "share_of_its_oxygens_on_Hf": 0.44}}, "Si_O_Si_bridges": 42, "oxygens_on_one_Si": 12, "O_O_bonds": 0}, "structure_from_the_learned_potentials": {"cell_angstrom": [10.5, 10.5, 30.0], "elements": "O O O O O O O O O O Si O O Si O Si O Si Si Si O O Si O Si Si O O O O O O O O O Si Si Si Si O O O O Si Si Si Si O O O O O O Si O Si Si Si O Si Si O O O Si O O O O O O O O O Hf O O Hf O O O O Hf Hf O Hf Hf O O O O O O O Hf Hf Hf O O O Hf O O O O Hf O O O O O Hf Hf O O O O Hf O O O Hf Hf O O Hf Hf O O O Hf O Hf O O Hf Hf O Hf O Hf O O O O O O O O O Gd Gd Gd O O Gd Sr Gd Gd O O O Sr", "tags": "1111110101100110011011001100011111101000000011001010110101000101010000002122121222221111211211111221122111122212122222112121221122222111112122111111111111111111111", "positions_angstrom": [[2.092, 5.466, 12.41], [7.092, 9.358, 12.918], [10.416, 10.06, 11.426], [2.113, 0.513, 10.323], [10.29, 4.708, 11.33], [0.576, 3.596, 13.727], [4.453, 9.65, 7.206], [1.201, 0.876, 13.505], [8.537, 1.467, 6.758], [8.726, 6.736, 11.495], [3.428, 6.358, 12.604], [7.376, 3.233, 5.445], [0.946, 4.693, 7.447], [8.127, 2.324, 16.997], [5.749, 10.493, 10.979], [6.876, 3.673, 9.368], [5.668, 2.308, 6.97], [8.446, 9.683, 13.884], [1.591, 2.001, 10.654], [7.638, 4.477, 6.486], [7.666, 4.591, 10.437], [6.946, 2.108, 9.877], [7.037, 1.801, 6.23], [3.736, 7.984, 9.266], [2.656, 1.799, 13.255], [9.738, 10.017, 9.961], [4.227, 7.091, 6.859], [0.634, 2.072, 7.038], [2.06, 8.692, 7.34], [9.453, 8.516, 13.379], [4.259, 5.952, 13.914], [4.253, 6.093, 11.132], [9.087, 0.621, 13.399], [0.116, 2.011, 11.41], [10.379, 6.119, 13.521], [10.15, 5.696, 7.47], [9.073, 6.955, 13.112], [1.544, 3.213, 7.776], [5.978, 0.838, 9.617], [6.539, 0.26, 5.853], [0.088, 8.867, 9.172], [5.784, 6.479, 8.835], [7.687, 3.846, 7.984], [4.573, 2.698, 8.096], [6.889, 9.29, 11.308], [4.923, 7.058, 10.066], [0.469, 8.68, 7.59], [9.09, 5.178, 6.345], [5.914, 8.053, 10.915], [5.279, 3.87, 9.01], [8.186, 9.569, 10.397], [10.352, 9.984, 6.814], [9.586, 1.503, 16.839], [10.419, 0.813, 12.482], [9.738, 0.863, 8.945], [0.624, 4.862, 12.775], [5.798, 6.813, 7.228], [9.089, 5.44, 10.533], [4.536, 1.378, 9.052], [9.944, 0.983, 7.344], [3.575, 8.362, 7.676], [7.91, 6.526, 14.142], [6.461, 5.6, 6.399], [6.761, 1.524, 16.741], [6.073, 9.755, 7.07], [2.611, 2.565, 11.816], [9.519, 5.755, 8.964], [6.605, 8.215, 6.918], [3.15, 3.108, 7.435], [6.627, 10.364, 8.485], [1.504, 2.949, 9.364], [10.481, 7.232, 7.073], [4.606, 1.432, 22.738], [9.826, 5.331, 20.907], [1.103, 8.153, 24.127], [1.101, 9.407, 22.544], [9.664, 7.301, 17.334], [6.352, 5.568, 23.027], [2.974, 2.802, 20.085], [1.106, 6.682, 22.74], [6.352, 4.194, 24.497], [8.1, 9.409, 22.544], [9.853, 5.57, 23.027], [4.605, 2.901, 24.129], [4.283, 0.202, 18.659], [1.119, 3.938, 20.334], [9.809, 1.422, 19.234], [3.06, 6.422, 17.196], [8.103, 6.684, 22.737], [6.477, 6.338, 16.838], [9.798, 2.84, 20.694], [1.106, 4.156, 22.547], [6.347, 10.146, 20.763], [8.528, 10.238, 18.613], [3.019, 6.582, 19.25], [1.184, 9.245, 20.386], [2.589, 1.483, 18.372], [2.855, 1.754, 24.555], [2.853, 4.195, 24.506], [0.874, 0.037, 18.824], [8.015, 3.908, 20.376], [9.848, 1.755, 24.554], [2.855, 7.005, 24.555], [7.762, 7.689, 19.468], [6.303, 2.828, 20.453], [6.355, 6.362, 18.838], [8.169, 9.581, 15.453], [6.352, 9.445, 24.503], [8.104, 1.437, 22.729], [4.603, 6.684, 22.736], [9.831, 0.156, 20.908], [9.851, 0.319, 23.028], [9.776, 6.655, 19.338], [6.352, 7.003, 24.554], [9.853, 7.005, 24.553], [4.609, 9.408, 22.542], [4.6, 4.156, 22.546], [2.853, 0.319, 23.027], [2.765, 0.109, 20.893], [8.22, 5.268, 18.792], [1.102, 1.432, 22.744], [4.43, 9.508, 20.355], [4.605, 8.153, 24.127], [9.961, 8.143, 20.652], [2.853, 9.446, 24.496], [8.103, 2.903, 24.123], [4.655, 3.867, 20.485], [6.408, 5.39, 20.838], [8.103, 4.161, 22.541], [6.358, 1.752, 24.552], [8.102, 8.154, 24.128], [9.852, 4.197, 24.499], [6.355, 0.316, 23.027], [2.872, 5.285, 20.886], [0.838, 2.64, 18.718], [1.166, 6.797, 16.801], [8.21, 9.358, 20.419], [4.941, 7.856, 19.159], [1.103, 2.905, 24.132], [4.744, 9.458, 15.876], [2.854, 5.567, 23.032], [9.848, 9.446, 24.5], [1.072, 5.452, 18.986], [2.982, 2.948, 17.199], [2.892, 8.104, 20.62], [1.736, 0.682, 16.515], [4.654, 5.119, 18.883], [1.19, 8.491, 15.737], [0.399, 5.088, 16.18], [1.265, 7.853, 18.722], [8.588, 5.67, 16.132], [6.078, 10.191, 17.355], [2.796, 9.911, 15.148], [8.241, 2.624, 18.64], [8.175, 3.635, 16.1], [1.052, 2.93, 15.812], [5.804, 7.602, 14.724], [3.454, 9.745, 11.348], [10.177, 9.78, 16.867], [3.591, 0.44, 13.138], [3.2, 7.999, 12.582], [2.977, 2.612, 14.569], [4.366, 4.523, 16.105]]}, "structure_after_r2SCAN": {"cell_angstrom": [10.5, 10.5, 30.0], "elements": "O O O O O O O O O O Si O O Si O Si O Si Si Si O O Si O Si Si O O O O O O O O O Si Si Si Si O O O O Si Si Si Si O O O O O O Si O Si Si Si O Si Si O O O Si O O O O O O O O O Hf O O Hf O O O O Hf Hf O Hf Hf O O O O O O O Hf Hf Hf O O O Hf O O O O Hf O O O O O Hf Hf O O O O Hf O O O Hf Hf O O Hf Hf O O O Hf O Hf O O Hf Hf O Hf O Hf O O O O O O O O O Gd Gd Gd O O Gd Sr Gd Gd O O O Sr", "tags": "1111110101100110011011001100011111101000000011001010110101000101010000002122121222221111211211111221122111122212122222112121221122222111112122111111111111111111111", "positions_angstrom": [[1.975, 5.505, 12.214], [7.049, 9.362, 12.869], [10.412, 10.054, 11.432], [2.021, 0.487, 10.202], [10.185, 4.66, 11.29], [0.595, 3.572, 13.608], [4.453, 9.65, 7.206], [1.19, 0.903, 13.453], [8.537, 1.467, 6.758], [8.75, 6.813, 11.372], [3.348, 6.306, 12.495], [7.376, 3.233, 5.445], [0.946, 4.693, 7.447], [8.074, 2.318, 16.627], [5.732, 10.465, 10.946], [6.876, 3.673, 9.368], [5.668, 2.308, 6.97], [8.384, 9.686, 13.829], [1.542, 1.968, 10.613], [7.638, 4.477, 6.486], [7.614, 4.636, 10.419], [6.949, 2.108, 9.876], [7.037, 1.801, 6.23], [3.736, 7.984, 9.266], [2.652, 1.808, 13.186], [9.746, 10.019, 9.964], [4.227, 7.091, 6.859], [0.634, 2.072, 7.038], [2.06, 8.692, 7.34], [9.412, 8.533, 13.326], [4.137, 5.822, 13.79], [4.23, 6.042, 11.067], [9.044, 0.622, 13.361], [0.068, 1.997, 11.36], [10.303, 6.103, 13.446], [10.15, 5.696, 7.47], [9.04, 6.988, 12.993], [1.544, 3.213, 7.776], [5.978, 0.838, 9.617], [6.539, 0.26, 5.853], [0.088, 8.867, 9.172], [5.784, 6.479, 8.835], [7.687, 3.846, 7.984], [4.573, 2.698, 8.096], [6.879, 9.275, 11.268], [4.915, 7.043, 10.058], [0.469, 8.68, 7.59], [9.09, 5.178, 6.345], [5.921, 8.022, 10.898], [5.279, 3.87, 9.01], [8.185, 9.577, 10.376], [10.352, 9.984, 6.814], [9.55, 1.513, 16.532], [10.387, 0.829, 12.468], [9.738, 0.863, 8.945], [0.562, 4.85, 12.689], [5.798, 6.813, 7.228], [9.045, 5.456, 10.498], [4.536, 1.378, 9.052], [9.944, 0.983, 7.344], [3.575, 8.362, 7.676], [7.805, 6.53, 13.899], [6.461, 5.6, 6.399], [6.696, 1.536, 16.385], [6.073, 9.755, 7.07], [2.603, 2.524, 11.726], [9.519, 5.755, 8.964], [6.605, 8.215, 6.918], [3.15, 3.108, 7.435], [6.627, 10.364, 8.485], [1.504, 2.949, 9.364], [10.481, 7.232, 7.073], [4.522, 1.491, 22.336], [9.744, 5.381, 20.527], [1.02, 8.212, 23.725], [1.017, 9.466, 22.142], [9.642, 7.329, 17.019], [6.269, 5.628, 22.625], [2.861, 2.846, 19.841], [1.022, 6.741, 22.338], [6.268, 4.253, 24.095], [8.016, 9.468, 22.142], [9.769, 5.629, 22.625], [4.522, 2.961, 23.727], [4.246, 0.188, 18.326], [1.034, 4.016, 19.955], [9.742, 1.49, 18.886], [3.022, 6.439, 16.862], [8.019, 6.744, 22.335], [6.386, 6.273, 16.537], [9.718, 2.912, 20.319], [1.023, 4.215, 22.145], [6.279, 10.167, 20.362], [8.474, 10.304, 18.29], [2.99, 6.659, 18.896], [1.128, 9.264, 20.036], [2.573, 1.432, 18.21], [2.771, 1.813, 24.153], [2.769, 4.254, 24.104], [0.8, 0.113, 18.562], [7.927, 3.94, 19.998], [9.765, 1.814, 24.152], [2.771, 7.064, 24.153], [7.671, 7.759, 19.061], [6.208, 2.896, 20.045], [6.272, 6.39, 18.512], [8.08, 9.568, 15.383], [6.269, 9.504, 24.101], [8.02, 1.496, 22.327], [4.52, 6.743, 22.334], [9.722, 0.22, 20.547], [9.767, 0.378, 22.626], [9.657, 6.692, 18.984], [6.268, 7.062, 24.152], [9.769, 7.064, 24.151], [4.526, 9.467, 22.14], [4.517, 4.216, 22.144], [2.769, 0.378, 22.625], [2.699, 0.162, 20.474], [8.146, 5.312, 18.429], [1.019, 1.491, 22.342], [4.37, 9.524, 19.99], [4.521, 8.212, 23.725], [9.888, 8.199, 20.245], [2.77, 9.505, 24.094], [8.02, 2.962, 23.721], [4.548, 3.91, 20.113], [6.339, 5.438, 20.459], [8.02, 4.22, 22.139], [6.274, 1.811, 24.15], [8.019, 8.213, 23.726], [9.768, 4.256, 24.097], [6.272, 0.376, 22.625], [2.792, 5.349, 20.496], [0.781, 2.704, 18.354], [1.122, 6.753, 16.512], [8.148, 9.402, 20.057], [4.862, 7.865, 18.832], [1.02, 2.964, 23.73], [4.821, 9.377, 15.648], [2.77, 5.626, 22.63], [9.764, 9.506, 24.098], [0.988, 5.568, 18.632], [3.029, 2.888, 17.066], [2.821, 8.146, 20.291], [1.761, 0.624, 16.345], [4.574, 5.166, 18.541], [1.178, 8.436, 15.434], [0.322, 5.041, 15.988], [1.275, 7.981, 18.325], [8.524, 5.631, 15.866], [6.196, 10.149, 17.097], [2.84, 9.826, 15.0], [8.18, 2.68, 18.261], [8.106, 3.588, 15.674], [1.032, 2.901, 15.748], [5.693, 7.501, 14.499], [3.386, 9.73, 11.255], [10.23, 9.735, 16.644], [3.566, 0.436, 13.03], [3.195, 7.957, 12.504], [3.019, 2.653, 14.455], [4.425, 4.384, 15.889]]}, "run_times": ["melt and quench of 2 cells with the learned potential PET-MAD, 64 runs (163 atoms): 2,127 to 6,183 s each on 4 vCPUs (AMD EPYC, Intel Xeon).", "r²SCAN relaxation in VASP, 128 runs (163 atoms): 764 to 6,133 s each on 16 vCPUs (AMD EPYC, Intel Xeon).", "HSE06 single point in VASP, 4 runs (163 atoms): 1,410 to 1,821 s each on 16 vCPUs (AMD EPYC, Intel Xeon)."]}